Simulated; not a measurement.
{"fragment": "(CH3)2NNH2", "formula": "C2H8N2", "covered_by": "Cl*, 6 in the cell, or 5.9 a nm²", "face": "Ru(0001)", "about": "Part of a network of reactions for the thermal atomic layer deposition of Ru on itself. The slab was cut from the crystal at rev-vdW-DF2's lattice (a = 2.711, c = 4.276 Å), and is 6.4 Å thick, with its lowest 50% of atoms held. In rev-vdW-DF2's tests of this slab with Cl, CO and an adatom, a finer k-mesh than the energies' moved an energy of adsorption by up to 0.01 eV (0.5%), a wider cell (where the site was the same) by 0.01 eV (0.6%), and more held layers by 0.07 eV (3.3%), where the percentages are of those energies' mean size.", "method": "Plane-wave PAW DFT in our DFT code. rev-vdW-DF2 made the structures and vibrations, from starts that learned potentials proposed, and r²SCAN+rVV10, optB88-vdW and RPBE are single points on those structures. optB88-vdW is close kin to rev-vdW-DF2, so their agreement shows little. RPBE has no dispersion, so it binds large fragments too weakly, to the slab and to each other. A star marks what is adsorbed. Energies are electronic, with no zero-point energy unless they say so. PET-MAD ran with D3 dispersion. The slab is Ru64, with its lowest 32 atoms held, in a cell of 1.02 nm² by 25 Å, with a dipole correction. Its k-mesh is 2×2 shifted for structures and 3×3 shifted for energies, which are extrapolated from a Gaussian smearing of 0.2 eV. Each energy had a search for lower electronic states. rev-vdW-DF2's also tested for a magnet, and the other methods have spin only where it found one. In a bond or a structure the slab's atoms are marked (s) and the layer's (l), and z is from the slab's highest atom under the layer alone. Atoms count as bonded within 1.22 times the sum of their covalent radii plus 0.1 Å, and hollows of different stacking aren't told apart. Wavenumbers are with the slab held still, so by the reduced mass the stretch of a bond to one of its atoms is too low, by up to about half where that atom is much the lighter. The layer is held still too, so the stretch of a heavy atom's bond to one of its light atoms can be several times too low. The layer's copies are spectators, and whatever the equation names is added to them. Every structure has that same count, which stay whole on the slab but are arranged anew, and its energy is taken against the layer alone, as its own search arranged it, which needn't be the lowest way. What is added can squeeze the spectators into the rest of a small cell, which can cost more than on a wide face at this coverage. Only a metal atom that is added, bare or in a complex, may bond to spectators, and not if one of its ligands is their like. Any other bond to one counts as another species, and so as another step. Whether such a layer would form, or last at a process's temperature, isn't tested here.", "the_layer_alone_in_rev-vdW-DF2": {"copies_by_their_bonds": {"Cl to 3 Ru": 4, "Cl to 2 Ru": 2}}, "known_errors": ["Against 9 binding energies of H, O and small molecules on Ru, Rh and Ir, derived from measurements, the mean absolute error was 0.33 eV (29% of the mean size) in rev-vdW-DF2, 0.49 (43%) in r²SCAN+rVV10, 0.33 (29%) in optB88-vdW and 0.29 (25%) in RPBE. In rev-vdW-DF2, all of them were too strong. RPBE's error is mostly that of NH₃ and two alkanes, which it binds too weakly or not at all. In rev-vdW-DF2, 7 differences between them of over 0.2 eV (0.61 on average) were 25% off, and 100% had the right sign. So rev-vdW-DF2 missed our pass mark (0.2 eV and 25%, with differences under 50% off and 85% right in sign). Trends between faces are barely tested. No measured case had a halogen, a precursor or a large ligand, or was on Mo or a compound.", "That check is of clean faces. Among spectators only two values were checked, water's binding among O on Ru and CO's barrier to burning among O on Rh (with 0.44 of a layer, against the measured 0.5), and the mean absolute error was 0.18 eV (20% of the mean size) in rev-vdW-DF2, 0.33 (37%) in r²SCAN+rVV10, 0.18 (21%) in optB88-vdW and 0.27 (30%) in RPBE. These are too few for a pass.", "A lower arrangement may exist. A fragment that is no step's reactant has seldom had such a start.", "Of 161 random states and tops on covered faces, a search twice as long from another seed found one lower by over 0.1 eV for 29 (18%), by 1.12 eV at most, and only a higher one for 25. It found one for 1 of the 2 that had none.", "In 14 random cases with no spin in the narrower cells, VASP's r²SCAN+rVV10 gave the saddles' heights over their two ends within 0.008 eV of this program's on average (1.0% of their mean size), and 0.04 eV at worst."], "search": "The learned potential PET-MAD relaxed 72 starts, and then 32 changes to the lowest. Another learned potential relaxed the lowest again. DFT relaxed 5 of the proposed structures.", "reaction": "(CH3)2NNH2(g) → (CH3)2NNH2*", "its_energy_eV": {"covered": {"rev-vdW-DF2": -1.41, "r²SCAN+rVV10": -1.63, "optB88-vdW": -1.56, "signs": "agree"}, "clean": {"rev-vdW-DF2": -1.81, "r²SCAN+rVV10": -2.06, "optB88-vdW": -1.81, "RPBE": -0.49}}, "rise_from_the_clean_face_eV": {"rev-vdW-DF2": 0.39, "r²SCAN+rVV10": 0.44, "signs": "agree"}, "in_rev-vdW-DF2": {"bonded": "N to 1 Ru", "bonded_on_the_clean_face": "N to 1 Ru (×2)", "bonds_to_the_slab_Å": {"N10–Ru(s)": [2.2]}, "own_bonds_Å": {"C1–N5": 1.46, "N5–C6": 1.46, "N5–N10": 1.45}, "bader_charge_e": 0.17, "bader_charges_e": {"C1": 0.32, "N5": -0.64, "C6": 0.32, "N10": -0.7}, "work_function_eV": {"the_layer_alone": 5.26, "with_it": 4.44}, "wavenumbers_cm-1": "72 79 127 141 151 234 291 325 400 415 508 593 788 956 1010 1074 1122 1136 1186 1220 1329 1386 1409 1424 1428 1440 1447 1553 2833 2848 2984 2989 3032 3041 3188 3279", "to_the_nearest_spectators_Å": ["H12–Cl(l) 2.34", "H11–Cl(l) 2.58", "H4–Cl(l) 2.84"], "structure_Å": "C1 0.00 0.00 3.57; H2 -0.63 -0.68 4.18; H3 0.85 0.35 4.17; H4 0.40 -0.56 2.71; N5 -0.75 1.16 3.09; C6 -1.29 1.94 4.20; H7 -0.45 2.30 4.81; H8 -1.83 2.81 3.81; H9 -1.97 1.34 4.85; N10 -1.83 0.70 2.24; H11 -2.22 -0.19 2.60; H12 -2.59 1.39 2.34; Ru(s) -1.59 0.60 0.05; Cl(l) -4.31 2.96 2.08; Cl(l) -1.70 -2.64 1.95; Cl(l) 1.90 -2.88 2.06"}, "run_times": ["a search for a fragment's layers with the learned potential PET-MAD (77 atoms): 969 s on 16 vCPUs (AMD EPYC).", "anneals by molecular dynamics, and relaxations with a learned potential, and not DFT (70 atoms): 92 s on one shared H100.", "relaxations with a learned potential, and not DFT, 2 runs (70 to 82 atoms): 1 to 3 s each on one shared H100.", "rev-vdW-DF2 relaxation of a slab in our DFT code, 9 runs (70 to 82 atoms): 33 to 430 s each on 16 vCPUs (AMD EPYC, Intel Xeon).", "rev-vdW-DF2 single point on a slab in our DFT code, with a search for lower electronic states, 5 runs (70 to 82 atoms): 27 to 935 s each on 16 vCPUs (AMD EPYC, Intel Xeon).", "a search for a fragment's poses with the learned potential PET-MAD (76 atoms): 376 s on 16 vCPUs (AMD EPYC).", "a search for a fragment's poses among spectators with the learned potential PET-MAD (82 atoms): 327 s on 16 vCPUs (AMD EPYC).", "r²SCAN+rVV10 single point on a slab in our DFT code, with a search for lower electronic states, 2 runs (70 to 82 atoms): 141 to 236 s each on 16 vCPUs (AMD EPYC, Intel Xeon).", "optB88-vdW single point on a slab in our DFT code, with a search for lower electronic states, 2 runs (70 to 82 atoms): 41 to 60 s each on 16 vCPUs (AMD EPYC).", "RPBE single point on a slab in our DFT code, with a search for lower electronic states, 2 runs (70 to 82 atoms): 38 to 65 s each on 16 vCPUs (AMD EPYC).", "rev-vdW-DF2 force constants of an adsorbate by finite differences in our DFT code, 2 runs (82 atoms): 685 to 1,225 s each on 16 vCPUs (AMD EPYC, Intel Xeon)."]}